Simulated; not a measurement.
{"formula": "LaTiGe", "space_group": "P4/nmm", "property": "Bader charges", "method": {"name": "r²SCAN, with Bader's analysis of the density", "program": "our DFT code", "known_error": "In our tests on over 100 crystals, our DFT code's and VASP's mean charges of an element differed by 0.01 e in the median, and by about 0.3 e at most, in perchlorates, where our DFT code's match a calculation with all the electrons."}, "notes": ["A Bader charge is not an oxidation state: in a salt it's usually smaller, and in an alloy it also counts how the atoms share the space.", "Our own script averages the atoms' charges, and gives any maximum of the density on a bond between two like atoms of a non-metal or metalloid to those atoms.", "Electrons between the atoms, as in an electride, count as an atom's unless the density has a maximum there.", "The remaining notes are on the crystal's structure and ground state.", "r²SCAN can give a metal moments that are too large, or that the real one lacks, and can choose the wrong order."], "caution": "The crystal's structure or ground state is in some doubt; see the notes after the results.", "structure": {"origin_choice": 2, "cell": {"a": 4.154, "c": 8.29}, "sites": [["La", "2c", 0.25, 0.25, 0.3487], ["Ti", "2a", 0.75, 0.25, 0], ["Ge", "2c", 0.25, 0.25, 0.7881]], "relaxed_in": "r²SCAN", "starting_structure": "a calculated one from the Materials Project"}, "values": {"mean_charges_e": {"La": 1.12, "Ti": 0.92, "Ge": -2.04}, "mean_basin_volumes_Å3": {"La": 27.0, "Ti": 14.2, "Ge": 30.3}}, "ground_state": {"method": "r²SCAN", "program": "our DFT code", "energy_above_hull_meV_per_atom": 6, "magnetic_order": "antiferromagnetic"}, "notes_on_the_results": {"notes": ["The remaining notes are on the crystal's structure and ground state.", "In its magnetic order, a distortion shifts atoms by up to 0.04 Å, which is averaged out in the structure that is given."]}, "run_times": {"this_property": ["Our DFT code, r²SCAN single point with Bader charges (24 atoms, 144 k-points, spin-polarised): 2.8 min on 16 vCPUs (AMD EPYC)."]}}